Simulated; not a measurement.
{"formula": "K5Np3O12", "space_group": "P-62m", "property": "orbital make-up of the electronic states", "method": {"name": "r²SCAN+U (U = 1 eV on Np), with Löwdin's projections of the states", "program": "dft", "known_error": "We haven't tested it with a U on an f shell, and without a U another choice of orbitals often changes a share by 10 to 60% of itself, and typically moves a centre by 0.1 eV, or by 0.3 for an early metal's d and 0.7 for a metal's p."}, "notes": ["The DFT code projects the states on free atoms' orbitals, made orthogonal by Löwdin's method, and our own script averages over energy, so counts and shares are approximate.", "A shell's centre is the mean energy of the middle 80% of its filled states, over all its element's atoms, and its marks are the means around their 10% and 90% points. Its count includes its share of the bonds, so a formally empty shell has one too.", "What a shell has below the lowest energy that is counted, as in the 2s bands of N, O and F, is left out, so its count can be short.", "Energies are from the Fermi level, and states are counted down to −12 eV, or −17 for K 3p. A shell may have gaps between its marks, so its centre is a mean and needn't be a level. Weight in a distant band can pull a mark far out, and the centre too.", "The U lowers the filled states of the shell that it acts on and raises the empty ones, so these figures depend on its size.", "In reality the 5f states of Np are much changed by spin–orbit coupling and by correlation, which are left out, so their figures are only a rough guide.", "Densities of states are of both spins, and are converged to about 5%, except beside narrow peaks and in dips. Those at the Fermi level are averaged over about 0.1 eV, so beside a steep edge they take in its tail.", "The empty d shell of K isn't projected on, though those of Ca, Sr and Ba are. So the other atoms' figures take in part of that weight, and can read up to about a fifth higher than they would beside one of those three.", "The rest of the states lies in shells that aren't named, such as most elements' outer s, or in no orbital, as between the atoms. Most metals' empty p shells aren't projected on, so their neighbours' counts and shares take in part of that weight.", "The d shell of Np is wide enough to take in part of the neighbours' states, so its weight in the filled states and at the Fermi level can be too high.", "The remaining notes are on the crystal's structure and ground state.", "The ground state's moments on neptunium are the spins alone, without the orbital moments that spin–orbit coupling brings. The real moments on neptunium, and their order, may be quite different, or they may vanish.", "r²SCAN+U can choose the wrong magnetic order, or give one to a crystal that really has none."], "caution": "The crystal's structure or ground state is in some doubt; see the notes after the results.", "structure": {"cell": {"a": 10.66, "c": 3.491}, "sites": [["K", "2c", "1/3", "2/3", 0], ["K", "3f", 0.2855, 0, 0], ["Np", "3g", 0.6605, 0, 0.5], ["O", "3f", 0.5392, 0, 0], ["O", "3f", 0.7809, 0, 0], ["O", "6k", 0.2019, 0.7661, 0.5]], "relaxed_in": "r²SCAN+U (U = 1 eV on Np)", "starting_structure": "a calculated one from the Alexandria database"}, "values": {"filled_shells": {"K 3p": {"electrons_per_atom": 6.0, "centre_eV": -12.03, "lower_mark_eV": -12.3, "upper_mark_eV": -11.8}, "Np 6d": {"electrons_per_atom": 1.7, "centre_eV": -3.55, "lower_mark_eV": -4.2, "upper_mark_eV": -2.0}, "Np 5f": {"electrons_per_atom": 3.6, "centre_eV": -1.89, "lower_mark_eV": -3.2, "upper_mark_eV": -0.1}, "O 2p": {"electrons_per_atom": 4.6, "centre_eV": -2.49, "lower_mark_eV": -3.9, "upper_mark_eV": -1.0}}, "states_at_the_fermi_level_per_eV_per_atom": 0.71, "mean_states_per_eV_per_atom_in_ranges_from_the_fermi_level": {"−1.5 to 0 eV": 0.67, "−0.3 to 0 eV": 0.32, "0 to 0.3 eV": 0.18, "0 to 1.5 eV": 0.036}, "shares_at_the_fermi_level_percent": {"Np 5f": 84, "O 2p": 15, "the rest": 2}, "states_at_the_fermi_level_per_eV_per_atom_of_its_element": {"Np 6d": 0.006, "Np 5f": 3.99, "O 2p": 0.17}}, "ground_state": {"method": "r²SCAN+U", "program": "dft", "energy_above_hull_meV_per_atom": 52, "magnetic_order": "antiferromagnetic", "kind_of_order_is_decided_in_this_method": false}, "notes_on_the_results": {"notes": ["Within 1.5 eV of the Fermi level the density of states, per eV and atom and averaged over about 0.1 eV, is highest (1.66) at −1.30 eV. It stays above half of that from −1.48 to −0.98 eV. Within 1.5 eV of the Fermi level it is lowest (0.000) at +0.95 eV.", "The remaining notes are on the crystal's structure and ground state.", "The magnetic order is undecided, since the lowest states are too close to rank with confidence.", "The electrons with a U may settle in several states, and this is the lowest that a search found in this cell.", "The crystal comes out as a metal with its U, which suits insulators: a U favours moments, and an order of charges or orbitals that would open a gap can be missed."]}, "run_times": {"this_property": ["r²SCAN+U single point with density of states (40 atoms, 80 k-points, 490-point k-mesh for the density of states, spin-polarised): 3.2 min on 16 vCPUs (AMD EPYC)."]}}